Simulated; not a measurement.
{"film": "amorphous Ga–Zn oxide (Ga:Zn = 1:1)", "defect": "one added H", "method": "Plane-wave PAW DFT in VASP 6.6.1, with the potentials In_d, Ga_d_GW, Zn, O and H, at 450 eV, in a periodic amorphous cell of about 72 metal atoms, made self-consistent at the one k-point (¼, ¼, ¼). Each run begins with a rough one in PBEsol, which in a charged cell gives a BRMIX warning, as it starts from neutral atoms. Every run is a single point at a structure that r²SCAN relaxed in our DFT code, in a cell that a learned potential had quenched. A defect's structure is a minimum from a search about one site. It needn't be the lowest there, nor its charge the stable one. The cell has one defect for about 100 O, and a uniform background cancels any charge. Its O are matched to the perfect film's by the least movement, which also names any vacant site, and a distance from the defect is from the nearest of that site and its H. r²SCAN and LAK are meta-GGAs, and HSE06 is a screened hybrid. A hyperfine coupling, as ESR or ENDOR sees it, is between the cell's one unpaired electron and a nucleus, with the atoms at rest, scalar relativity and no spin–orbit coupling. It has an isotropic (Fermi contact) part and a dipolar one, and its principal values include both. The core's polarisation is included for O, and left out for the metals. The nuclear g-factors are 5.586 for ¹H, −0.758 for ¹⁷O, 1.231 for ¹¹⁵In, 1.344 for ⁶⁹Ga and 0.350 for ⁶⁷Zn, from PySCF's table. An atom's spin is that within its own sphere, so the atoms' spins add up to less than one, and H's small sphere holds only about 37% of a neutral H atom's. The spread is the share of the atoms over which the spin lies, by the participation ratio of their spins' sizes. The pattern's standard deviation is that in field of all the ESR lines together, resolved splittings included, from the couplings of all the cell's In, Ga and H, taken as those isotopes, over all directions, at a g of 2 and in a much greater field. It isn't one line's width, and where one nucleus gives most of it, ESR may see separate lines. In, Ga and Zn count as bonded to O within 2.65, 2.35 and 2.5 Å, and to H within 2.45, 2.2 and 2.25, and H to O within 1.3.", "film's_making": "The film is modelled by 8 cubic, periodic and stoichiometric cells of 162 atoms, with no surface and no hydrogen of their own. A learned potential cooled each from a melt, at 10 K/ps from 1,900 to 700 K, at no pressure. r²SCAN relaxed the cells to zero pressure, though a cube keeps a shear stress of about 1 GPa, and aged them: it put a vacancy (neutral, and +2) or a proton at each O, or a hydride beside each metal atom, relaxed, undid that and relaxed again, and kept any form that was over 0.04 eV lower with no O–O or metal–metal bond. A wider search can still find lower ones. A sputtered or ALD film isn't made so, and its structure may differ.", "known_errors": "Such a form is almost never the stable one, and many sites have none. Of about 2,100, 99% lay over the mean of the two neighbouring charges in HSE06, and a neutral H atom by 1.7 to 3.2 eV. In eight small radicals in r²SCAN, each element's largest principal values were on average within 3% of those of PySCF with all electrons. In another, whose spin lies in a p orbital of O, r²SCAN's isotropic part there was 50% too large, and HSE06's 4%. At a Zn with spin in its d shell, the core's term that is left out can exceed the isotropic coupling. In six defects' cells in r²SCAN, four k-points moved the largest isotropic coupling by at most 3%, though in three the gap closed, so a larger cell, which wasn't tried, might not hold the electron so. LAK's and HSE06's values are at r²SCAN's structure, and would differ at their own. No second code has repeated a film.", "lab_check": "Against the largest principal values at ten nuclei, of interstitial Zn in ZnSe, H in CaF₂, muonium in MgO and the radicals ZnH, GaO and InO, HSE06's median miss was 5%, with eight within 30%, which passes our bars of 15% and three quarters. r²SCAN's was 5%, and LAK's 6%. But the only Ga and In among them, in GaO and InO, were 46 and 68% too small in HSE06, 30 and 44% in r²SCAN, and 10 and 12% in LAK. We found no measured coupling of a vacancy, or in a film.", "series": "Hyperfine couplings: added H atoms in amorphous Ga–Zn oxide (Ga:Zn = 1:1)", "cell": {"name": "cell 2, site 102", "atoms_with_no_defect": "Ga36 Zn36 O90", "side_Å": 12.53, "film's_density_g/cm³": 5.17}, "charge": "0", "hydrogen_is": "H on metal", "atoms_within_4_Å_of_the_defect_or_described_below,_by_their_numbers_in_this_cell,_xyz_in_Å": "H 162: 0.00 0.00 0.00; Zn 64: -0.85 1.54 -0.05; O 102: 1.84 0.18 1.24; O 99: -1.25 0.82 -1.93; O 78: -0.45 -2.06 -1.29; O 143: -0.71 1.44 1.92; Ga 34: -1.83 -0.90 -1.61; O 116: -2.54 -0.81 0.11; Ga 29: 1.31 -1.45 -1.87; O 108: 1.05 2.54 -0.23; Ga 23: 2.46 1.36 -0.05; O 140: 2.50 0.12 -1.42; O 134: -0.05 -2.48 1.56; Ga 24: 0.84 0.84 2.69; Ga 31: -1.80 -2.16 1.17; O 109: 2.11 -2.36 -0.34; Ga 19: 2.90 -1.32 0.97; O 106: 0.39 -0.73 -3.42; O 126: -2.22 2.90 -0.55; Ga 25: 0.95 -3.59 0.52; Ga 22: -0.15 1.19 -3.63", "electrons": "one fewer than O²⁻, OH⁻, H⁻ and H₂ need, as with a neutral H atom or a hole on O", "energy_over_the_mean_of_the_two_neighbouring_charges'_forms_(at_−1,_the_one_that_was_searched_as_H⁻_on_metal)_in_HSE06_in_dft,_which_is_positive_if_this_form_is_never_the_stable_one_eV": 1.9, "spin's_spread": {"r²SCAN": 0.031, "LAK": 0.031, "HSE06": 0.027}, "atom_with_the_most_spin_in_its_sphere": {"r²SCAN": "H 162", "LAK": "H 162", "HSE06": "H 162"}, "nuclei,_which_are_any_H_and_the_atoms_with_the_most_spin_or_contact_density": [{"nucleus": "¹H of atom 162", "neighbours_(and_how_many_O_each_metal_has)": "Zn at 1.76 Å (4 O); nearest O at 2.22 and 2.44 Å", "spin_in_s,_p_and_d": {"r²SCAN": "0.280 0.001 0.000", "LAK": "0.283 0.001 0.000", "HSE06": "0.299 0.001 0.000"}, "isotropic_coupling_MHz": {"r²SCAN": 1079, "LAK": 1082, "HSE06": 1135}, "principal_values_MHz": {"r²SCAN": [1074, 1080, 1083], "LAK": [1077, 1083, 1085], "HSE06": [1130, 1137, 1139]}}, {"nucleus": "¹⁷O of atom 99", "neighbours_(and_how_many_O_each_metal_has)": "Ga at 1.84 Å (4 O), Zn at 2.05 Å (4 O), Ga at 2.06 Å (5 O), Ga at 2.29 Å (5 O)", "from_the_defect_Å": 2.44, "in_the_perfect_film": "Ga at 1.83 Å (4 O), Zn at 1.97 Å (4 O), Ga at 2.02 Å (5 O)", "moved_from_there_Å": 0.26, "spin_in_s,_p_and_d": {"r²SCAN": "0.005 0.104 0.000", "LAK": "0.005 0.109 0.000", "HSE06": "0.005 0.100 0.000"}, "isotropic_coupling_MHz": {"r²SCAN": -36.9, "HSE06": -34.5}, "principal_values_MHz": {"r²SCAN": [-16.4, -16.5, -77.8], "LAK": [-21.9, -22.1, -82.1], "HSE06": [-14.8, -14.8, -73.9]}}, {"nucleus": "⁶⁷Zn of atom 64", "neighbours": "O at 1.98, 2.00, 2.05 and 2.16 Å; H at 1.76 Å; nearest metal Ga at 3.05 Å", "from_the_defect_Å": 1.76, "in_the_perfect_film": "O at 1.95, 1.97, 2.00 and 2.11 Å; nearest metal Zn at 3.08 Å", "moved_from_there_Å": 0.11, "spin_in_s,_p_and_d": {"r²SCAN": "-0.001 0.014 0.067", "LAK": "-0.002 0.012 0.071", "HSE06": "0.002 0.018 0.057"}, "isotropic_coupling_MHz": {"r²SCAN": -8.4, "LAK": -12.6, "HSE06": 0.9}, "principal_values_MHz": {"r²SCAN": [-10.6, 10.6, -25.2], "LAK": [7.0, -14.7, -30.0], "HSE06": [-2.6, -14.5, 19.6]}}, {"nucleus": "¹⁷O of atom 102", "neighbours_(and_how_many_O_each_metal_has)": "Ga at 1.85 Å (4 O), Ga at 1.86 Å (4 O), Ga at 1.88 Å (4 O); H at 2.22 Å", "from_the_defect_Å": 2.22, "in_the_perfect_film": "Ga at 1.85 Å (4 O), Ga at 1.86 Å (4 O), Ga at 1.87 Å (4 O)", "moved_from_there_Å": 0.08, "spin_in_s,_p_and_d": {"r²SCAN": "0.004 0.057 0.000", "LAK": "0.004 0.060 0.000", "HSE06": "0.004 0.052 0.000"}, "isotropic_coupling_MHz": {"r²SCAN": -30.7, "LAK": -34.6, "HSE06": -28.5}, "principal_values_MHz": {"r²SCAN": [-18.8, -18.9, -54.3], "LAK": [-22.8, -22.9, -58.1], "HSE06": [-17.6, -17.6, -50.4]}}, {"nucleus": "⁶⁹Ga of atom 34", "neighbours": "O at 1.83, 1.84, 1.86 and 1.91 Å; nearest metal Zn at 3.05 Å", "from_the_defect_Å": 2.6, "in_the_perfect_film": "O at 1.83, 1.83, 1.86 and 1.92 Å; nearest metal Ga at 3.04 Å", "moved_from_there_Å": 0.07, "spin_in_s,_p_and_d": {"r²SCAN": "-0.002 -0.003 -0.001", "LAK": "-0.002 -0.003 -0.001", "HSE06": "-0.002 -0.003 -0.001"}, "isotropic_coupling_MHz": {"r²SCAN": -33.2, "LAK": -39.7, "HSE06": -31.5}, "principal_values_MHz": {"r²SCAN": [-32.0, -33.3, -34.3], "LAK": [-38.1, -39.8, -41.3], "HSE06": [-30.6, -31.5, -32.4]}}, {"nucleus": "⁶⁹Ga of atom 29", "neighbours": "O at 1.89, 1.95, 1.95, 1.95 and 2.01 Å; nearest metal Ga at 3.10 Å", "from_the_defect_Å": 2.7, "in_the_perfect_film": "O at 1.89, 1.94, 1.94, 1.96 and 2.01 Å; nearest metal Ga at 3.10 Å", "moved_from_there_Å": 0.02, "spin_in_s,_p_and_d": {"r²SCAN": "-0.001 -0.001 0.000", "LAK": "-0.001 -0.001 0.000", "HSE06": "-0.001 -0.001 0.000"}, "isotropic_coupling_MHz": {"r²SCAN": -16.8, "LAK": -17.5, "HSE06": -17.0}, "principal_values_MHz": {"r²SCAN": [-16.1, -17.0, -17.3], "LAK": [-16.9, -17.5, -18.1], "HSE06": [-16.1, -17.3, -17.5]}}, {"nucleus": "⁶⁹Ga of atom 22", "neighbours": "O at 1.87, 1.91, 1.92, 2.01 and 2.06 Å; nearest metal Ga at 3.11 Å", "from_the_defect_Å": 3.82, "in_the_perfect_film": "O at 1.88, 1.91, 1.93, 2.01 and 2.02 Å; nearest metal Ga at 3.13 Å", "moved_from_there_Å": 0.08, "spin_in_s,_p_and_d": {"r²SCAN": "-0.001 -0.001 0.001", "LAK": "-0.001 -0.001 0.001", "HSE06": "-0.001 0.000 0.001"}, "isotropic_coupling_MHz": {"r²SCAN": -15.9, "LAK": -18.2, "HSE06": -13.4}, "principal_values_MHz": {"r²SCAN": [-14.8, -16.4, -16.5], "LAK": [-17.2, -18.7, -18.7], "HSE06": [-12.4, -13.8, -14.0]}}], "ESR_pattern's_standard_deviation_mT": {"whole": {"r²SCAN": 19.4, "LAK": 19.4, "HSE06": 20.4}, "without_the_nucleus_that_adds_most": {"r²SCAN": 1.9, "LAK": 2.2, "HSE06": 1.8}}, "run_times": ["r²SCAN single point with spin, and hyperfine couplings, in VASP (163 atoms): 1,458 s on 16 vCPUs (Intel Xeon).", "LAK single point with spin, and hyperfine couplings, in VASP (163 atoms): 2,476 s on 16 vCPUs (AMD EPYC).", "HSE06 single point with spin, and hyperfine couplings, in VASP (163 atoms): 3,866 s on 32 vCPUs (AMD EPYC)."]}